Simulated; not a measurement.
{"formula": "LaGaO3", "space_group": "Pnma", "property": "relaxed structure and ground state", "method": {"name": "r²SCAN+D3", "program": "dft", "in_general": "The crystal is relaxed with density functional theory in a plane-wave PAW code, using r²SCAN+D3, with spin. That is r²SCAN, a meta-GGA functional, with the D3(BJ) correction for dispersion forces. DFT starts from a learned potential's guess (PET-MAD or PET-OMat) where that lies near the starting structure, and from the starting structure too where the guess goes far. A few collinear magnetic orders are tried wherever a moment survives, and the relaxation keeps the starting symmetry unless such an order lowers it. All this is at 0 K, for perfectly ordered crystals, without zero-point energy, spin–orbit coupling or a Hubbard U. D3 adds an attraction between pairs of atoms, whose strength goes by their elements and their numbers of neighbours. It is used with Becke–Johnson damping and without its three-body term. D4 has one, but its pair terms differ too, since they depend on charges and have other fitted numbers. In the binding between layers, chains or molecules, that difference outweighed the triples in about half of 38 crystals that we compared. For some elements the pairs' strength can change abruptly with the number of neighbours, which put steps of up to 75 meV per atom in the energies of their measured crystals as we scaled the cells. Such steps turned up with Cr, Mn, Fe, Co, Ni, Ge, Mo, Tc, Ru, Pd, In, Sn, W, Re, Tl and Pb, though seldom with some of them."}, "values": {"volume_Å3_per_atom": 11.71, "density_g_per_cm3": 7.28, "formation_energy_eV_per_atom": -3.021, "band_gap_eV": 4.48, "least_direct_gap_eV": 4.59, "magnetic_order": "none"}, "structure": {"cell": {"a": 5.481, "b": 7.754, "c": 5.51}, "sites": [["La", "4c", 0.0184, 0.25, 0.495], ["Ga", "4a", 0, 0, 0], ["O", "4c", -0.0076, 0.25, 0.9311], ["O", "8d", 0.2279, 0.5368, 0.7284]], "relaxed_in": "r²SCAN+D3", "starting_structure": "a measured one from the Crystallography Open Database", "before_relaxation": {"space_group": "Pnma", "cell": {"a": 5.49, "b": 7.771, "c": 5.523}, "sites": [["La", "4c", 0.0175, 0.25, 0.4964], ["Ga", "4a", 0, 0, 0], ["O", "4c", 0.005, 0.25, 0.9335], ["O", "8d", 0.219, 0.5371, 0.72]]}}, "measured": ["Measured at an unlisted temperature: a = 5.490 Å, b = 7.771 Å and c = 5.523 Å (Vasylechko et al., Materials Research Bulletin 35, 333, 2000; COD 1526869). The relaxed volume is 0.6% smaller. In the measured cell, the relaxed fractional coordinates put every atom within 0.07 Å of its measured place."], "notes_on_the_results": {"notes": ["Relaxed LaGaO₃: space group Pnma, 20 atoms in the primitive cell, 11.71 Å³ per atom, 7.28 g/cm³", "Neighbours: La has 9 O at 2.41 to 2.91 Å [3 more O at 3.11 to 3.13 Å]. Ga has 6 O (4 at 1.97 and 2 at 1.98 Å) [GaO₆ octahedron]. O1 has 2 Ga at 1.98 Å (158° apart) and 3 La (1 at 2.41, 1 at 2.63 and 1 at 2.91 Å). O2 has 2 Ga at 1.97 Å (161° apart) and 3 La (1 at 2.46, 1 at 2.61 and 1 at 2.81 Å). The shortest La–Ga distance is 3.27 Å, La–La 3.85 Å and Ga–Ga 3.88 Å.", "Formation energy: −3.021 eV per atom, from double hcp La (space group P6_3/mmc), α-Ga (space group Cmce) and O₂ molecules.", "Magnetism: no moments survive from a start with parallel spins.", "Band gap (r²SCAN+D3): 4.48 eV, indirect, from the zone-boundary point k = (0.5, 0, 0.5) to Γ. The least direct gap is 4.59 eV, at Γ. Here k is in the reciprocal axes of the conventional cell."]}, "run_times": {"this_calculation": ["r²SCAN+D3 single point, 2 runs (20 atoms): 14 s (180 k-points) and 20 s (36 k-points, spin-polarised) on 4 vCPUs (AMD EPYC).", "r²SCAN+D3 relaxation (20 atoms, 36 k-points, 6 steps): 27 s on 4 vCPUs (AMD EPYC).", "r²SCAN+D3 single point with band energies (20 atoms, 36 k-points, bands at 71 k-points): 7 s on 16 vCPUs (AMD EPYC).", "r²SCAN+D3 single point with band energies (20 atoms, 36 k-points, bands at 19 k-points): 8 s on 4 vCPUs (AMD EPYC).", "s-dftd3, D3 dispersion energies at several volumes (20 atoms): 2 s on 4 vCPUs (Intel Xeon).", "Together these used 6.6 vCPU-minutes."]}}